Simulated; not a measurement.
{"formula": "Y6IrO12", "space_group": "R-3", "property": "electronic permittivity and Born charges", "method": {"name": "HSE06 perturbation theory, with the ions held, on the structure from r²SCAN, in its magnetic order and averaged over that order's domains", "program": "dft", "known_error": "In our tests of HSE06 on 15 magnetic insulators, beside four in which it gave no value or didn't finish, the electronic permittivity was typically 6% from the measured one, and no crystal's mean error was much over 10%, except in two compounds of Eu, whose values were 20 and 51% too high, but no tested crystal had a moment on a 4d or 5d metal."}, "notes": ["The indices and the reflectance, at normal incidence, hold well below the gap and above the vibrations, and the polarisability is by Clausius and Mossotti's relation. A single permittivity is a mean over directions, and the single index and the reflectance follow from the mean electronic permittivity. The principal indices are listed lowest first, and the birefringence is their spread.", "Tensors have x along a and y in the plane of a and b, and a Born tensor is that of the atom at its site's listed position, with a row for each direction of the field. An element's sites are numbered in the structure's order.", "The structure's stability wasn't tested in HSE06.", "The values leave out spin–orbit coupling.", "The remaining notes are on the crystal's structure and ground state.", "With spin–orbit coupling a gap in r²SCAN is usually too narrow, so it needn't be nearer the real one than the gap without.", "The magnetic orders were compared without spin–orbit coupling, which is strong on Ir, and can change which is lowest.", "r²SCAN can choose the wrong magnetic order, or give one to a crystal that really has none."], "caution": "Some of these results are doubtful; see the notes after them.", "values": {"electronic_permittivity": 4.57, "refractive_index": 2.14, "principal_refractive_indices": [2.093, 2.161, 2.161], "birefringence": 0.068, "reflectance_below_the_gap": 0.132, "electronic_polarisability_Å3_per_formula_unit": 33.2, "electronic_permittivity_tensor": [[4.67, 0, 0], [0, 4.67, 0], [0, 0, 4.38]], "born_charges_e": [{"site": "Y", "mean": 3.96, "tensor": [[3.94, 0.34, -0.25], [0.27, 4.04, -0.41], [-0.4, 0.19, 3.88]]}, {"site": "Ir", "mean": 6.99, "tensor": [[7.53, -0.17, 0], [0.17, 7.53, 0], [0, 0, 5.92]]}, {"site": "O1", "mean": -2.61, "tensor": [[-2.84, -0.21, -0.16], [-0.15, -2.57, 0.05], [-0.03, -0.13, -2.43]]}, {"site": "O2", "mean": -2.51, "tensor": [[-1.79, 0.73, -0.32], [0.67, -3.3, 1.06], [-0.44, 1.31, -2.44]]}]}, "structure": {"cell": {"a": 9.756, "c": 9.324}, "sites": [["Y", "18f", 0.0427, 0.2547, 0.6443], ["Ir", "3a", 0, 0, 0], ["O", "18f", 0.0325, 0.2241, 0.401], ["O", "18f", 0.0413, 0.1859, 0.8892]], "relaxed_in": "r²SCAN", "starting_structure": "a calculated one from the Alexandria database"}, "ground_state": {"method": "r²SCAN", "program": "dft", "energy_above_hull_meV_per_atom": 0, "magnetic_order": "antiferromagnetic"}, "notes_on_the_results": {"notes": ["Where the gap without exact exchange is narrow or closed, as it is here, HSE06's electronic permittivity can be far off.", "The remaining notes are on the crystal's structure and ground state.", "The ground state's band edges weren't searched for again with spin–orbit coupling, so its gap with that may be too wide.", "Without a U, the gap in r²SCAN of a compound with moments on an open d shell can be several times too narrow."]}, "run_times": {"this_property": ["HSE06 single point (38 atoms, 18 k-points, spin-polarised): 22 min on 16 vCPUs (AMD EPYC).", "HSE06 DFPT permittivity and Born charges with their ground state (38 atoms, 18 k-points, spin-polarised): 5.1 h on 16 vCPUs (AMD EPYC).", "Together these used 87 vCPU-hours."]}}